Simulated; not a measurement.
{"formula": "La4As3", "space_group": "R-3m", "property": "one free layer's structure and bands, and the energy to peel it off the crystal", "method": {"name": "r²SCAN+rVV10", "program": "dft", "known_error": "In our tests its exfoliation energies lay within the wide scatter of measurements for three crystals and 35% under the one measurement for a fourth, and of gapless layers only graphene has been compared, whose work function it put 0.3 eV too low."}, "notes": ["The layer's values leave out spin–orbit coupling.", "The crystal's spins or orbitals distort it. The bulk structure given here averages that out, but the layer keeps it, and its strain and contacts are counted from the distorted crystal.", "The layer was relaxed with about 14 Å of vacuum between its images, keeping its symmetry, and wasn't tested for distortions or unstable vibrations. Its cell is converged to about 0.3% by its stress, with any steps made between relaxations in fixed cells.", "The space group and the ground state are the bulk crystal's, as are the sizes of the errors in the later notes, though their warnings about the method hold for the layer too."], "caution": "Some of these results are doubtful; see the notes after them.", "values": {"exfoliation_energy_meV_per_Å2": 74.4, "exfoliation_energy_meV_per_atom": 173, "exfoliation_energy_from_a_better_stacking_meV_per_Å2": 76.7, "layer_band_gap_eV": 0.0, "layer_states_at_fermi_level_per_eV_per_atom": 1.1, "layer_work_function_eV": 3.52, "layer_magnetic_order": null, "layer_thickness_between_outermost_nuclei_Å": 10.46, "layer_strain_when_freed_percent": {"least": -1.0, "greatest": 0.0}, "layer_spacing_in_the_crystal_Å": 13.89, "shortest_contact_between_layers_Å": 4.24}, "structure": {"free_layer": {"layer_group_in_its_standard_setting": "c2/m11", "cell": {"a": 4.309, "b": 4.309, "gamma": 119.8}, "columns": ["element", "x", "y", "height_Å"], "atoms": [["La", 0.4975, 0.5025, -5.231], ["La", 0.1661, 0.8339, -1.741], ["La", 0.8339, 0.1661, 1.741], ["La", 0.5025, 0.4975, 5.231], ["As", 0.8327, 0.1673, -3.63], ["As", 0.5, 0.5, 0.0], ["As", 0.1673, 0.8327, 3.63]], "relaxed_in": "r²SCAN+rVV10"}, "bulk_crystal": {"cell": {"a": 4.336, "c": 41.684}, "sites": [["La", "6c", 0, 0, 0.1255], ["La", "6c", 0, 0, 0.375], ["As", "3a", 0, 0, 0], ["As", "6c", 0, 0, 0.2467]], "relaxed_in": "r²SCAN+rVV10", "starting_structure": "a guess, made by putting other elements into a known structure and scaling its cell"}}, "ground_state": {"method": "r²SCAN+rVV10", "program": "dft", "energy_above_hull_meV_per_atom": 56, "magnetic_order": "antiferromagnetic"}, "notes_on_the_results": {"notes": ["Those differ slightly, which adds to the error of any difference between the runs, and can by itself fail a check.", "By an estimate from runs of rigid layers, the crystal would gain 2.3 meV/Å² by sliding its layers to another stacking.", "The crystal's moments died in the free layer, and its values are without them. But its runs passed through a lower state on the way, so it may well be magnetic, and no order is given.", "The shortest contact between the crystal's layers is La–La, which may be partly a chemical bond, unlike those in the van der Waals crystals of our tests.", "The remaining notes are on the crystal's structure and ground state.", "Another structure of this formula, one from the Materials Project in space group I-43d, lies 35 meV per atom below the crystal.", "Only some starts reach its moments, and DFT often gives such a metal moments that the real one lacks, so this one's may not be real.", "In its magnetic order, a distortion strains the crystal by up to 0.3% and shifts atoms by up to 0.01 Å, which is averaged out in the structure that is given."]}, "run_times": {"this_property": ["r²SCAN+rVV10 single point, 5 runs (14 atoms, 520 k-points, spin-polarised): 75 s to 4.0 min each on 16 vCPUs (AMD EPYC), summing to 14 min.", "r²SCAN+rVV10 single point, 3 runs (cell with vacuum): from 27 s (7 atoms, 169 k-points) to 9.1 min (14 atoms, 104 k-points, spin-polarised) on 16 vCPUs (AMD EPYC), summing to 12 min.", "r²SCAN+rVV10 relaxation in a fixed cell, 7 runs (14 atoms, 104 k-points, spin-polarised, cell with vacuum): from 5.4 min (3 steps) to 21 min (4 steps) on 16 vCPUs (AMD EPYC), summing to 82 min.", "r²SCAN+rVV10 single point with band energies (7 atoms, 169 k-points, bands at 169 k-points, cell with vacuum): 41 s on 16 vCPUs (AMD EPYC).", "Together these used 29 vCPU-hours."]}}